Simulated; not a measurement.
{"fragment": "TaCl", "formula": "TaCl", "covered_by": "Cl*, 8 in the cell, or 5.2 a nm²", "face": "TaSi₂(10-12)", "about": "Part of a network of reactions for the thermal atomic layer deposition of TaSi2 on itself. The slab was cut from the crystal at rev-vdW-DF2's lattice (a = 4.800, c = 6.586 Å), and is 7.6 Å thick, with its lowest 52% of atoms held and Si outermost. In rev-vdW-DF2 it had the lowest surface energy of 24 endings of 6 low-index faces that aren't polar, each in its smallest cell, at chemical potentials midway between those of the film's equilibria with its two neighbouring solids. In rev-vdW-DF2's tests of this slab with Cl, CO and an adatom, a finer k-mesh than the energies' moved an energy of adsorption by up to 0.009 eV (0.6%), a wider cell (where the site was the same) by 0.01 eV (0.7%), and more held layers by 0.06 eV (3.8%), where the percentages are of those energies' mean size.", "method": "Plane-wave PAW DFT in our DFT code. rev-vdW-DF2 made the structures and vibrations, from starts that learned potentials proposed, and r²SCAN+rVV10, optB88-vdW and RPBE are single points on those structures. optB88-vdW is close kin to rev-vdW-DF2, so their agreement shows little. RPBE has no dispersion, so it binds large fragments too weakly, to the slab and to each other. A star marks what is adsorbed. Energies are electronic, with no zero-point energy unless they say so. PET-MAD ran with D3 dispersion. The slab is Ta27Si60, with its lowest 45 atoms held, in a cell of 1.53 nm² by 25 Å, with a dipole correction. Its k-mesh is 2×2 shifted for structures and 3×3 shifted for energies, which are extrapolated from a Gaussian smearing of 0.2 eV. Each energy had a search for lower electronic states. rev-vdW-DF2's also tested for a magnet, and the other methods have spin only where it found one. In a bond or a structure the slab's atoms are marked (s) and the layer's (l), and z is from the slab's highest atom under the layer alone. Atoms count as bonded within 1.22 times the sum of their covalent radii plus 0.1 Å, and hollows of different stacking aren't told apart. Wavenumbers are with the slab held still, so by the reduced mass the stretch of a bond to one of its atoms is too low, by up to about half where that atom is much the lighter. The layer is held still too, so the stretch of a heavy atom's bond to one of its light atoms can be several times too low. The layer's copies are spectators, and whatever the equation names is added to them. Every structure has that same count, which stay whole on the slab but are arranged anew, and its energy is taken against the layer alone, as its own search arranged it, which needn't be the lowest way. What is added can squeeze the spectators into the rest of a small cell, which can cost more than on a wide face at this coverage. Only a metal atom that is added, bare or in a complex, may bond to spectators, and not if one of its ligands is their like. Any other bond to one counts as another species, and so as another step. Whether such a layer would form, or last at a process's temperature, isn't tested here.", "the_layer_alone_in_rev-vdW-DF2": {"copies_by_their_bonds": {"Cl to 1 Si and 1 Ta": 6, "Cl to 1 Si": 2}}, "known_errors": ["Against 9 binding energies of H, O and small molecules on Ru, Rh and Ir, derived from measurements, the mean absolute error was 0.33 eV (29% of the mean size) in rev-vdW-DF2, 0.49 (43%) in r²SCAN+rVV10, 0.33 (29%) in optB88-vdW and 0.29 (25%) in RPBE. In rev-vdW-DF2, all of them were too strong. RPBE's error is mostly that of NH₃ and two alkanes, which it binds too weakly or not at all. In rev-vdW-DF2, 7 differences between them of over 0.2 eV (0.61 on average) were 25% off, and 100% had the right sign. So rev-vdW-DF2 missed our pass mark (0.2 eV and 25%, with differences under 50% off and 85% right in sign). Trends between faces are barely tested. No measured case had a halogen, a precursor or a large ligand, or was on Mo or a compound.", "In all 26 whole reactions that were checked against tabulated enthalpies (of metal halides, carbonyls and RuO₄), all four methods put the way from the gaseous precursor to the film too far uphill, by a mean 1.6 to 1.9 eV a molecule (47% to 57% of the mean size). Their spread doesn't show this error, and how it's shared among the steps is unknown.", "That check is of clean faces. Among spectators only two values were checked, water's binding among O on Ru and CO's barrier to burning among O on Rh (with 0.44 of a layer, against the measured 0.5), and the mean absolute error was 0.18 eV (20% of the mean size) in rev-vdW-DF2, 0.33 (37%) in r²SCAN+rVV10, 0.18 (21%) in optB88-vdW and 0.27 (30%) in RPBE. These are too few for a pass.", "A lower arrangement may exist. A fragment that is no step's reactant has seldom had such a start.", "Of 161 random states and tops on covered faces, a search twice as long from another seed found one lower by over 0.1 eV for 29 (18%), by 1.12 eV at most, and only a higher one for 25. It found one for 1 of the 2 that had none.", "In 14 random cases with no spin in the narrower cells, VASP's r²SCAN+rVV10 gave the saddles' heights over their two ends within 0.008 eV of this program's on average (1.0% of their mean size), and 0.04 eV at worst."], "search": "The learned potential PET-MAD relaxed 62 starts, and then 32 changes to the lowest. Some were set aside, as it bonded to a spectator (20 starts); a spectator rose out of contact with the slab (14 starts). Another learned potential relaxed the lowest again. DFT relaxed 4 of the proposed structures.", "reaction": "Ta(solid) + HCl(g) → TaCl* + 0.5 H2(g)", "its_energy_eV": {"covered": {"rev-vdW-DF2": -1.32, "r²SCAN+rVV10": -1.49, "optB88-vdW": -1.43, "RPBE": -1.28, "range": "0.21 eV, 15% of their mean size (0.17 eV without RPBE)", "signs": "agree"}, "clean": {"rev-vdW-DF2": -1.68, "r²SCAN+rVV10": -1.9, "optB88-vdW": -1.7, "RPBE": -1.63}}, "rise_from_the_clean_face_eV": {"rev-vdW-DF2": 0.36, "r²SCAN+rVV10": 0.41, "optB88-vdW": 0.28, "RPBE": 0.34, "range": "0.13 eV, 37% of their mean size (0.13 eV without RPBE)", "signs": "agree"}, "in_rev-vdW-DF2": {"bonded": "Ta to 5 Si and 2 Ta", "bonded_on_the_clean_face": "Ta to 5 Si and 2 Ta", "bonds_to_the_slab_Å": {"Ta1–Si(s)": [2.46, 2.61, 2.66, 2.69, 2.83], "Ta1–Ta(s)": [2.98, 3.25]}, "own_bonds_Å": {"Ta1–Cl2": 2.3}, "bader_charge_e": 0.57, "bader_charges_e": {"Ta1": 1.12, "Cl2": -0.55}, "work_function_eV": {"the_layer_alone": 4.99, "with_it": 5.28}, "wavenumbers_cm-1": "62 68 94 131 157 365", "to_the_nearest_spectators_Å": ["Ta1–Cl(l) 3.49", "Ta1–Cl(l) 3.51", "Ta1–Cl(l) 4.13"], "structure_Å": "Ta1 0.00 0.00 0.81; Cl2 -0.40 0.30 3.06; Si(s) -0.23 -0.07 -1.79; Ta(s) -2.59 -1.05 -0.86; Ta(s) 0.55 2.39 -0.87; Si(s) 1.57 -1.52 -0.76; Si(s) -0.64 -2.65 0.03; Si(s) 2.47 0.66 0.07; Si(s) -1.81 1.36 -0.18; Cl(l) 3.22 0.49 2.06; Cl(l) -0.38 -3.26 2.06; Cl(l) -3.82 -1.45 1.43"}, "run_times": ["a search for a fragment's layers with the learned potential PET-MAD (108 atoms): 3,490 s on 16 vCPUs (AMD EPYC).", "anneals by molecular dynamics, and relaxations with a learned potential, and not DFT (95 atoms): 142 s on one shared H100.", "relaxations with a learned potential, and not DFT, 2 runs (95 to 97 atoms): 2 s each on one shared H100.", "rev-vdW-DF2 relaxation of a slab in our DFT code, 9 runs (95 to 97 atoms): 94 to 424 s each on 16 vCPUs (AMD EPYC, Intel Xeon).", "rev-vdW-DF2 single point on a slab in our DFT code, with a search for lower electronic states, 3 runs (95 to 97 atoms): 34 to 744 s each on 16 vCPUs (AMD EPYC, Intel Xeon).", "a search for a fragment's poses with the learned potential PET-MAD (89 atoms): 230 s on 16 vCPUs (AMD EPYC).", "a search for a fragment's poses among spectators with the learned potential PET-MAD (97 atoms): 363 s on 16 vCPUs (AMD EPYC).", "r²SCAN+rVV10 single point on a slab in our DFT code, with a search for lower electronic states, 2 runs (95 to 97 atoms): 240 to 263 s each on 16 vCPUs (AMD EPYC, Intel Xeon).", "optB88-vdW single point on a slab in our DFT code, with a search for lower electronic states, 2 runs (95 to 97 atoms): 60 to 96 s each on 16 vCPUs (AMD EPYC).", "RPBE single point on a slab in our DFT code, with a search for lower electronic states, 2 runs (95 to 97 atoms): 75 to 113 s each on 16 vCPUs (AMD EPYC, Intel Xeon).", "rev-vdW-DF2 force constants of an adsorbate by finite differences in our DFT code (97 atoms): 236 s on 16 vCPUs (AMD EPYC)."]}